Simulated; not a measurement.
{"material": "amorphous Si₃N₄ on 4H-SiC", "family": "amorphous insulators on GaN and silicon carbide", "design": {"channel": "4H-SiC", "host": "Si", "guest": "Si", "share": 0.4, "nitrogen": 1}, "what": "one cell of amorphous Si₃N₄", "formula": "N76Si57", "method": "Quenched from the melt with the learned potential PET-MAD, which also gave the vibrations, and relaxed with its cell in r²SCAN (our DFT code). The gap with vibrations is from one snapshot, so its difference from the gap at rest is noisy. A gap is at Γ. It passes over one filled level for every 20 anions, and up to as many empty ones that are spread over fewer than ten atoms. The optical permittivity is from r²SCAN in VASP.", "check_against_measurements": {"summary": "Barriers for holes were compared with 18 photoemission values from three groups, mostly of simple oxides on GaN. A change of insulator within one group's values was 0.63 eV off, against 1.03 eV for predicting no change, but among the metal oxides alone it was hardly better than predicting no change. Barriers for electrons failed the same check (1.6 eV off, no better than no change), and oxynitrides, the interface's own dipole and the other properties are unchecked.", "properties": {"barrier for holes": {"bar": "missed, with an error in a change of 0.63 eV, where 0.5 was allowed and predicting no change gives 1.03", "least_change_taken_as_resolved": "0.65 eV"}}, "failed": {"barrier for electrons": "an error in a change of 1.63 eV, against a bar of 0.50 and 1.60 for predicting no change"}}, "known_limit": "Against 12 measured cases on GaN and SiC, ten of this method's conduction edges were within about 0.8 eV, as often high as low. MgO's was about 3 eV too low, and that of an oxide of Al and Ti 1.5 eV too high. So a change in the barrier for electrons between insulators was no better than predicting none.", "caveats": ["By our own rule, a cell is partly crystallised if its cations' strongest Bragg peak is over half a perfect crystal's. Glassy ones have 0.15 to 0.4 of it, and some lie between.", "The hybrid's gaps of these glasses can miss those of real films by about 2 eV either way. Silica's is 9.9 eV against a measured 8.9 (Afanas'ev and Stesmans, 2000), and MgO's barriers on GaN are 2.3 eV for holes and 0.1 for electrons, against a measured 1.2 and 2.8 (Supardan and colleagues, 2019)."], "quench_ps": 14.1, "partly_crystallised": false, "density_g_cm3": 2.844, "optical_permittivity_zz": 3.938, "gap_ev": {"r2scan": 3.102, "hse06": 3.975, "dielectric_dependent_pbe0": 4.766, "dielectric_dependent_pbe0_with_vibrations": 4.391}, "cations": {"Si": {"anions_around": 4.0, "median_bond_angstrom": 1.742}}, "largest_force_left_ev_angstrom": 0.012, "structure_from_learned_potential": {"lattice_angstrom": [[11.598, 0.0, 0.0], [0.0, 11.598, 0.0], [0.0, 0.0, 11.598]], "sites_fractional": [["Si", 0.624, 0.3313, 0.276], ["N", 0.0877, 0.6136, 0.0732], ["Si", 0.5683, 0.6881, 0.9372], ["N", 0.8473, 0.4849, 0.0549], ["N", 0.0778, 0.4196, 0.9642], ["N", 0.0116, 0.729, 0.4667], ["Si", 0.8611, 0.1035, 0.5475], ["N", 0.7487, 0.9044, 0.7535], ["N", 0.8778, 0.5938, 0.3786], ["Si", 0.4039, 0.0639, 0.7127], ["Si", 0.4323, 0.715, 0.4355], ["N", 0.8797, 0.2847, 0.2126], ["Si", 0.4528, 0.7605, 0.6575], ["Si", 0.9803, 0.6163, 0.6956], ["Si", 0.7794, 0.285, 0.8081], ["Si", 0.5448, 0.6364, 0.1829], ["Si", 0.6483, 0.1081, 0.663], ["N", 0.0775, 0.0045, 0.3324], ["N", 0.8659, 0.8498, 0.3113], ["Si", 0.0491, 0.1252, 0.4073], ["N", 0.5386, 0.417, 0.7118], ["Si", 0.3568, 0.2643, 0.8784], ["Si", 0.6699, 0.4674, 0.6538], ["Si", 0.8334, 0.247, 0.3528], ["Si", 0.2593, 0.5691, 0.473], ["N", 0.8958, 0.3011, 0.8863], ["N", 0.1014, 0.3999, 0.1999], ["Si", 0.5399, 0.8363, 0.1839], ["Si", 0.7865, 0.3916, 0.1547], ["N", 0.885, 0.7371, 0.1104], ["N", 0.952, 0.5122, 0.5943], ["Si", 0.3995, 0.2804, 0.4173], ["N", 0.7248, 0.4375, 0.2821], ["N", 0.2551, 0.7136, 0.4656], ["N", 0.2661, 0.171, 0.9491], ["N", 0.7724, 0.7669, 0.5282], ["N", 0.4302, 0.2009, 0.7685], ["Si", 0.4115, 0.4623, 0.3064], ["N", 0.1243, 0.0075, 0.9772], ["Si", 0.6078, 0.8952, 0.774], ["Si", 0.1998, 0.0732, 0.8542], ["Si", 0.4199, 0.4745, 0.0357], ["N", 0.6781, 0.899, 0.1427], ["N", 0.1073, 0.6815, 0.6569], ["N", 0.31, 0.984, 0.8011], ["N", 0.5772, 0.2132, 0.5852], ["Si", 0.1385, 0.478, 0.0874], ["Si", 0.0424, 0.9067, 0.8956], ["Si", 0.2588, 0.3817, 0.6446], ["N", 0.131, 0.5057, 0.4159], ["N", 0.2847, 0.3695, 0.8005], ["N", 0.7008, 0.6025, 0.713], ["N", 0.5475, 0.0123, 0.7237], ["N", 0.7513, 0.1387, 0.7682], ["N", 0.5104, 0.7397, 0.0682], ["N", 0.9252, 0.2231, 0.6225], ["Si", 0.0828, 0.9995, 0.6482], ["Si", 0.6087, 0.0272, 0.1245], ["N", 0.2755, 0.4642, 0.0258], ["N", 0.3695, 0.3176, 0.5604], ["N", 0.4618, 0.3367, 0.9658], ["N", 0.4933, 0.9784, 0.2009], ["Si", 0.1967, 0.1116, 0.0677], ["N", 0.5369, 0.7766, 0.8055], ["Si", 0.6023, 0.2616, 0.0078], ["N", 0.9169, 0.9804, 0.6403], ["Si", 0.4768, 0.2915, 0.6559], ["Si", 0.8906, 0.3664, 0.5924], ["Si", 0.7814, 0.4851, 0.4053], ["N", 0.3019, 0.358, 0.3312], ["Si", 0.1559, 0.38, 0.3373], ["Si", 0.8385, 0.0215, 0.7855], ["N", 0.0502, 0.7787, 0.956], ["N", 0.3196, 0.7455, 0.7264], ["Si", 0.241, 0.871, 0.7308], ["N", 0.5042, 0.7396, 0.2939], ["N", 0.1002, 0.8415, 0.2012], ["N", 0.6874, 0.5203, 0.5129], ["N", 0.2682, 0.0573, 0.1834], ["N", 0.3551, 0.0651, 0.5818], ["N", 0.9211, 0.0011, 0.9043], ["N", 0.9119, 0.9759, 0.1392], ["N", 0.5264, 0.6706, 0.5672], ["Si", 0.2307, 0.6273, 0.7122], ["N", 0.0589, 0.1685, 0.0996], ["Si", 0.6726, 0.6569, 0.5714], ["Si", 0.7863, 0.6275, 0.0738], ["Si", 0.8161, 0.857, 0.1662], ["Si", 0.9795, 0.0577, 0.0356], ["N", 0.6608, 0.3285, 0.8891], ["N", 0.8556, 0.3624, 0.4483], ["N", 0.4279, 0.845, 0.5324], ["N", 0.6864, 0.2108, 0.3422], ["N", 0.7739, 0.3721, 0.686], ["Si", 0.138, 0.7634, 0.5339], ["Si", 0.5502, 0.4212, 0.8599], ["N", 0.4594, 0.1443, 0.3752], ["Si", 0.0672, 0.6359, 0.9243], ["N", 0.8996, 0.1254, 0.4066], ["N", 0.0959, 0.1035, 0.5402], ["Si", 0.8727, 0.7412, 0.4119], ["N", 0.1273, 0.3395, 0.6199], ["N", 0.18, 0.5834, 0.8426], ["N", 0.7147, 0.0669, 0.5359], ["Si", 0.2048, 0.4478, 0.8935], ["Si", 0.3902, 0.0458, 0.2829], ["N", 0.1004, 0.8958, 0.7662], ["N", 0.1099, 0.116, 0.7486], ["Si", 0.9323, 0.4279, 0.9359], ["N", 0.5092, 0.5467, 0.9322], ["N", 0.8916, 0.7335, 0.7291], ["Si", 0.1951, 0.9486, 0.265], ["N", 0.1892, 0.8995, 0.5816], ["N", 0.7223, 0.672, 0.9383], ["N", 0.456, 0.5145, 0.1734], ["Si", 0.0261, 0.2719, 0.2017], ["N", 0.3082, 0.9486, 0.3608], ["Si", 0.8341, 0.8398, 0.6462], ["Si", 0.3236, 0.9483, 0.5096], ["N", 0.9379, 0.5675, 0.8476], ["Si", 0.6076, 0.1505, 0.4509], ["N", 0.279, 0.5263, 0.6182], ["Si", 0.9847, 0.9232, 0.2609], ["N", 0.0863, 0.2478, 0.3389], ["N", 0.6068, 0.1186, 0.0221], ["Si", 0.0025, 0.572, 0.4608], ["Si", 0.0366, 0.7475, 0.1035], ["N", 0.3871, 0.5686, 0.3992], ["N", 0.6505, 0.3265, 0.1279], ["N", 0.686, 0.6331, 0.1735], ["Si", 0.0738, 0.2125, 0.6403], ["N", 0.5099, 0.3648, 0.3564], ["Si", 0.7987, 0.6489, 0.8142]]}, "structure_after_r2scan": {"lattice_angstrom": [[11.631, -0.196, 0.025], [-0.196, 11.756, -0.068], [0.025, -0.068, 11.384]], "sites_fractional": [["Si", 0.6234, 0.3297, 0.2766], ["N", 0.0901, 0.6174, 0.077], ["Si", 0.5703, 0.6853, 0.9357], ["N", 0.8454, 0.4874, 0.0548], ["N", 0.0763, 0.4263, 0.9633], ["N", 0.0143, 0.728, 0.4646], ["Si", 0.8568, 0.103, 0.546], ["N", 0.7467, 0.9046, 0.7531], ["N", 0.88, 0.5921, 0.3768], ["Si", 0.405, 0.0625, 0.7171], ["Si", 0.4345, 0.715, 0.4365], ["N", 0.8785, 0.2849, 0.208], ["Si", 0.4544, 0.762, 0.6593], ["Si", 0.9794, 0.6203, 0.695], ["Si", 0.7785, 0.2845, 0.8074], ["Si", 0.5483, 0.6381, 0.1858], ["Si", 0.6459, 0.1066, 0.6653], ["N", 0.0773, 0.0075, 0.3326], ["N", 0.8658, 0.8465, 0.313], ["Si", 0.0464, 0.1279, 0.4053], ["N", 0.5399, 0.4138, 0.7102], ["Si", 0.3531, 0.2665, 0.8793], ["Si", 0.673, 0.4634, 0.6535], ["Si", 0.8325, 0.2468, 0.3508], ["Si", 0.26, 0.5699, 0.4729], ["N", 0.8937, 0.3054, 0.8881], ["N", 0.1016, 0.401, 0.1997], ["Si", 0.5387, 0.8362, 0.1843], ["Si", 0.786, 0.3885, 0.1516], ["N", 0.8866, 0.7376, 0.1087], ["N", 0.9544, 0.5134, 0.5943], ["Si", 0.3974, 0.2796, 0.4151], ["N", 0.7253, 0.4359, 0.2799], ["N", 0.2569, 0.7122, 0.4653], ["N", 0.263, 0.1735, 0.9513], ["N", 0.7734, 0.7613, 0.5285], ["N", 0.4259, 0.2008, 0.7703], ["Si", 0.4141, 0.462, 0.3094], ["N", 0.1216, 0.0069, 0.9792], ["Si", 0.6066, 0.897, 0.7805], ["Si", 0.1972, 0.0737, 0.8548], ["Si", 0.4209, 0.4744, 0.0367], ["N", 0.6782, 0.9006, 0.1416], ["N", 0.1091, 0.6842, 0.6587], ["N", 0.3055, 0.9862, 0.8034], ["N", 0.5766, 0.2105, 0.5885], ["Si", 0.1383, 0.4835, 0.0891], ["Si", 0.0397, 0.904, 0.8943], ["Si", 0.2593, 0.3835, 0.6449], ["N", 0.1317, 0.5067, 0.4147], ["N", 0.285, 0.3706, 0.8015], ["N", 0.7021, 0.5985, 0.7149], ["N", 0.5462, 0.0119, 0.7326], ["N", 0.7532, 0.1376, 0.7688], ["N", 0.5139, 0.7359, 0.0691], ["N", 0.9242, 0.223, 0.621], ["Si", 0.0833, 0.0018, 0.6453], ["Si", 0.608, 0.0238, 0.1169], ["N", 0.276, 0.4683, 0.0277], ["N", 0.3674, 0.3148, 0.5614], ["N", 0.4597, 0.3367, 0.9687], ["N", 0.4922, 0.9753, 0.1961], ["Si", 0.1946, 0.1127, 0.0704], ["N", 0.5387, 0.7745, 0.8065], ["Si", 0.5981, 0.2572, 0.0054], ["N", 0.9138, 0.9815, 0.6374], ["Si", 0.4755, 0.2882, 0.6558], ["Si", 0.8948, 0.3662, 0.5919], ["Si", 0.7837, 0.4827, 0.4046], ["N", 0.3013, 0.359, 0.3325], ["Si", 0.1561, 0.3805, 0.3379], ["Si", 0.8377, 0.0223, 0.7838], ["N", 0.0554, 0.7782, 0.9545], ["N", 0.3188, 0.7516, 0.7268], ["Si", 0.2383, 0.8724, 0.7298], ["N", 0.505, 0.7414, 0.2957], ["N", 0.0995, 0.844, 0.2032], ["N", 0.6876, 0.5176, 0.5118], ["N", 0.2681, 0.06, 0.1847], ["N", 0.3664, 0.0602, 0.5804], ["N", 0.9213, 0.9988, 0.9025], ["N", 0.9118, 0.9728, 0.1403], ["N", 0.5278, 0.6732, 0.5682], ["Si", 0.2317, 0.6307, 0.7117], ["N", 0.058, 0.1674, 0.1007], ["Si", 0.6714, 0.6522, 0.5727], ["Si", 0.7864, 0.6274, 0.0776], ["Si", 0.8141, 0.8535, 0.166], ["Si", 0.979, 0.0549, 0.0362], ["N", 0.6572, 0.3236, 0.8858], ["N", 0.858, 0.3632, 0.446], ["N", 0.4291, 0.8422, 0.533], ["N", 0.6846, 0.2132, 0.3439], ["N", 0.7761, 0.3714, 0.6849], ["Si", 0.1408, 0.7634, 0.5325], ["Si", 0.5515, 0.4183, 0.8604], ["N", 0.4581, 0.1458, 0.3717], ["Si", 0.0705, 0.6359, 0.9249], ["N", 0.8969, 0.1265, 0.4031], ["N", 0.0961, 0.1063, 0.539], ["Si", 0.8748, 0.737, 0.4117], ["N", 0.126, 0.3404, 0.6201], ["N", 0.1828, 0.5842, 0.8431], ["N", 0.7094, 0.0667, 0.534], ["Si", 0.2057, 0.451, 0.8928], ["Si", 0.3911, 0.0443, 0.2788], ["N", 0.0975, 0.8993, 0.762], ["N", 0.1092, 0.1174, 0.7493], ["Si", 0.9311, 0.433, 0.9352], ["N", 0.5113, 0.5439, 0.9311], ["N", 0.8922, 0.7362, 0.7307], ["Si", 0.1938, 0.9507, 0.2666], ["N", 0.1916, 0.9011, 0.5779], ["N", 0.723, 0.6714, 0.9411], ["N", 0.4606, 0.5145, 0.1755], ["Si", 0.0241, 0.2738, 0.199], ["N", 0.31, 0.9454, 0.3577], ["Si", 0.8327, 0.8386, 0.6472], ["Si", 0.3297, 0.9443, 0.5082], ["N", 0.9383, 0.5711, 0.8475], ["Si", 0.6049, 0.1501, 0.4512], ["N", 0.2787, 0.5276, 0.6194], ["Si", 0.9838, 0.923, 0.2619], ["N", 0.0837, 0.2503, 0.3379], ["N", 0.6021, 0.1159, 0.015], ["Si", 0.0044, 0.5723, 0.4583], ["Si", 0.0375, 0.7481, 0.1046], ["N", 0.3883, 0.5698, 0.3998], ["N", 0.649, 0.3218, 0.1265], ["N", 0.6895, 0.6374, 0.1828], ["Si", 0.0719, 0.2131, 0.6419], ["N", 0.5089, 0.3645, 0.3564], ["Si", 0.7999, 0.6496, 0.816]]}, "run_times": ["r²SCAN and HSE06 on the channel's crystal in our DFT code (8 atoms): 8 s on 16 vCPUs (Intel Xeon).", "melt, quench and vibrations of the glass with PET-MAD, 6 runs (133 atoms): 1,193 to 2,616 s each on 4 vCPUs (AMD EPYC, Intel Xeon).", "r²SCAN relaxation of the glass in our DFT code, 4 runs (133 atoms): 79 to 290 s each on 16 vCPUs (AMD EPYC, Intel Xeon).", "levels of the glass in our DFT code, once with HSE06 and twice with dielectric-dependent PBE0, 4 runs (133 atoms): 159 to 554 s each on 16 vCPUs (AMD EPYC).", "r²SCAN relaxation of the glass in our DFT code, with no result, 2 runs: 426 to 489 s each on 16 vCPUs (AMD EPYC, Intel Xeon).", "melt and quench of the insulator on the channel with PET-MAD, 10 runs (302 atoms): 826 to 3,247 s each on 16 vCPUs (AMD EPYC, Intel Xeon).", "r²SCAN relaxation of the stack in our DFT code, 10 runs (398 atoms): 139 to 497 s each on 16 vCPUs (AMD EPYC, Intel Xeon)."]}